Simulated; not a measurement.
{"formula": "YSnF7", "space_group": "P2_1/c", "property": "point defect", "of": {"defect": "Y on Sn's site"}, "method": {"name": "r²SCAN supercell at one k-point, searched from several starting structures in PBEsol, relaxed in VASP, given its energies by single points in our DFT code, corrected for its size, and set against HSE06's band edges", "program": "VASP 6.6.1 for the supercells' structures, with our DFT code for their energies, our DFT code for the band edges and the permittivity, and pydefect 0.10.1 for the correction", "known_error": "This sort of defect wasn't checked systematically, but donors' levels deeper than 0.1 eV were 0.4 eV from measured ones on average, and anion vacancies' 0.6 eV, and localised holes were up to 0.8 eV too deep; formation energies were 0.5 eV off for Schottky and Frenkel pairs, nearly all in halides, and a like calculation of neutral oxygen vacancies was 0.8 eV off. All those tests but the oxygen vacancies' had VASP's energies for the supercells, and not our DFT code's. The cells weren't relaxed again in our DFT code, which would usually change the energies only slightly. A capture's relaxation and emission peak are more sensitive to that."}, "notes": ["Charges from +1 to −1 were calculated, in a supercell of 72 atoms whose images lie 10.5 Å apart. There, at one mean-value k-point, away from Γ, VASP relaxed nine defect structures with PBEsol, and then, with r²SCAN, the best at each charge that the defect held. A relaxation stops, often at its first step in the second functional, once it is predicted to gain under 4 meV more in the first or 8 meV in the second, and that gain is counted. One that runs out of steps may have up to 50 meV left. The size correction (after Kumagai and Oba) uses a static permittivity of 5.8 to 6.6 by axis.", "Only the nearest neighbours are listed, so longer bonds may be left out. Where Y has a partly filled d shell, its levels are less sure, since r²SCAN misplaces such a shell. HSE06 often makes so wide a gap too narrow, by a few tenths of an eV or, in the widest, by over 2 eV, so levels may lie further from one edge or both than is given, and one just inside the true gap may be missed. The edges' error also passes into the formation energies of charged states, and of those with a shallow or localised carrier.", "The remaining notes are on the crystal's structure and ground state.", "The gap of a halide in r²SCAN is typically 25 to 35% too narrow, by our tests."], "caution": "Some of these results are doubtful; see the notes after them.", "structure": {"cell": {"a": 8.868, "b": 5.563, "c": 11.966, "beta": 117.62}, "sites": [["Y", "4e", 0.1866, 0.2416, 0.2654], ["Sn", "4e", 0.2719, 0.7433, 0.0431], ["F", "4e", 0.0226, 0.7415, 0.9462], ["F", "4e", 0.0327, 0.5864, 0.7332], ["F", "4e", 0.2558, 0.5448, 0.1741], ["F", "4e", 0.2723, 0.0252, 0.1426], ["F", "4e", 0.2782, 0.055, 0.4553], ["F", "4e", 0.2908, 0.5492, 0.4171], ["F", "4e", 0.479, 0.2268, 0.3605]], "relaxed_in": "r²SCAN", "starting_structure": "a calculated one from the Materials Project"}, "values": {"host_band_gap_eV": 7.67, "stable_charges": [0, -1], "further_charges_may_be_stable": true, "transition_levels": [{"charges": "0/-1", "above_valence_band_eV": 2.98, "below_conduction_band_eV": 4.69, "kind": "hole localised at the defect"}], "formation_energy_with_fermi_level_at_valence_band_top_eV": {"0": 1.56, "-1": 4.54}, "formation_energy_with_fermi_level_in_mid_gap_eV": 0.7, "growth_for_these_energies": {"favours_the_defect": "most", "chemical_potentials_from_elements_at_0_K_eV": {"Y": -14.67, "Sn": -9.35}, "in_equilibrium_with": ["F₂ gas at 1000 K and 1 bar", "solid YF₃ from the Materials Project"]}, "opposite_growth": {"chemical_potentials_from_elements_at_0_K_eV": {"Y": -10.46, "Sn": -2.34}, "in_equilibrium_with": ["solid SnF₄ from the Materials Project", "solid SnF₃ (structure by analogy)"], "adds_to_formation_energy_eV": 2.81}, "unpaired_electrons": {"0": 1, "-1": 0}, "capture_of_a_carrier": {"charge_before": 0, "captures": "electron", "zero_phonon_line_eV": 4.69, "relaxation_energy_eV": 2.73, "mean_phonon_energy_meV": 51, "huang_rhys_factor": 53.5, "classical_barrier_to_nonradiative_capture_eV": 0.35, "emission_peak_if_radiative_eV": 1.95, "emission_width_at_300_K_eV": 1.01}}, "ground_state": {"method": "r²SCAN", "program": "our DFT code", "energy_above_hull_meV_per_atom": 0, "magnetic_order": "none"}, "notes_on_the_results": {"notes": ["Aligned by the mean electrostatic potential, HSE06's valence-band top lies 1.08 eV below r²SCAN's, and its conduction-band bottom 0.35 eV above r²SCAN's, whose gap is 6.24 eV with the supercell's settings. These values leave out spin–orbit coupling, which hardly changes the ground state's gap. Unless it is said below, a deep level stays put while those edges move, so its depth changes by that edge's shift.", "The formation energies and levels are from single points in our DFT code with r²SCAN, at the same k-point, on the structures that VASP relaxed: the perfect cell's and the defect's at charges of +1, 0 and −1, and also as the trapped hole distorts it. The elements' energies are our DFT code's too, as the chemical potentials are. The structures, the spins, the orbitals that decide which states count and the relaxation that follows a capture are VASP's. So are r²SCAN's own gap and band edges above, and the energy by which the perfect crystal traps a carrier, which therefore compares only roughly with the energies here.", "At the level (0/−1) the hole is localised on a pair of F that were 2.69 Å apart. Its energy is taken from the orbital that it empties, in the distorted cell with that orbital filled, since r²SCAN would spread it out, and moves with the valence-band top from r²SCAN to HSE06. It isn't known whether the defect can turn positive, since no starting structure put a second hole into the first one's distortion.", "At a charge of −1, it has 6 F at 2.15 Å, where Sn had 6 F at 1.97 Å. At a charge of 0 the defect has the localised hole. It is shared by two F, which close from 2.69 to 1.97 Å and hold 57% and 40% of its orbital.", "At a charge of 0 the defect can capture an electron from the conduction-band bottom, which frees 4.69 eV. The atoms then move, by 5.3 amu^½ Å in mass-weighted distance, and give 2.73 eV to phonons, so the emission peaks at 1.95 eV. Of that relaxation, 0.57 eV is the correction for the cell's size, mostly for the ions' polarisation beyond it. The motion and its forces are only those within the cell. By the forces that set off that motion, the phonons' mean energy is 51 meV, and so the Huang–Rhys factor is 53. That makes the band 0.88 eV wide at half its height in the cold, and 1.01 eV at 300 K. The two states' parabolas cross 0.35 eV up, which is the classical barrier to capture without light. Any error in HSE06's gap passes into these energies. Stiff modes rule the phonons' mean energy, so the Huang–Rhys factor is a lower bound. The electron is taken from its band's edge, though by this method it first traps itself in this crystal, by 1.49 eV, which would lower the zero-phonon line by as much. In our tests in GaN, this method's emission peaks were 0.15 to 0.9 eV too low.", "These further numbers aren't settled. A state at a charge of +1 isn't counted, since this method can't put a further, loosely held hole on the same footing as the trapped first one. If it is counted, then by r²SCAN's own states, at +1, 0 and −1, without the trapped one, (+1/0) lies 0.69 eV above the valence-band top.", "By this method a hole also traps itself in the perfect crystal, by 1.95 eV, so no more than the rest of its depth binds it to the defect.", "F₂ is taken as no richer than at 1000 K and 1 bar, and all else is at 0 K. With the Fermi level less than 3.13 eV below the conduction-band bottom its energy is below zero, so it would form until it had pushed the Fermi level back."]}, "run_times": {"this_property": ["Our DFT code, r²SCAN single point (36 atoms, 24 k-points): 19 s on 4 vCPUs (Intel Xeon).", "Our DFT code, HSE06 single point (36 atoms, 12 k-points): 1.7 min on 16 vCPUs (Intel Xeon).", "Our DFT code, r²SCAN single point with band energies (36 atoms, 48 k-points, bands at 4 k-points): 18 s on 16 vCPUs (Intel Xeon).", "Our DFT code, r²SCAN DFPT Γ-point phonons, permittivity and Born charges with their ground state (36 atoms, 24 k-points, further k-points of its own for the field's response): 2.0 min on 16 vCPUs (AMD EPYC).", "pydefect, finite-size charge corrections, 17 runs: 2 to 4 s each on 4 vCPUs, summing to 47 s.", "Our DFT code, r²SCAN single point, 5 runs (72 atoms, 1 k-point): from 29 s to 1.7 min (spin-polarised) on 4 vCPUs (Intel Xeon), summing to 4.3 min.", "Our DFT code, r²SCAN single point with band energies (36 atoms, 48 k-points, bands at 12 k-points): 76 s on 4 vCPUs (Intel Xeon).", "Its runs, timed or not, include those on the perfect crystal, and any on an element, but not those behind its hull of competing phases."]}}